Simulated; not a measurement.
{"formula": "V3Sn", "space_group": "Cmcm", "property": "Mössbauer parameters", "of": {"nucleus": "119Sn"}, "method": {"name": "r²SCAN", "program": "dft", "known_error": "In our tests its isomer shifts missed 27 measured ones by 0.12 mm/s on average, and its splittings were typically a quarter off, and too large for tin(II)."}, "notes": ["The parameters are for atoms at rest. The splitting has the sign of eQVzz, for the excited nucleus's tabulated quadrupole moment Q of −132 mb (Stone, IAEA, INDC(NDS)-0833, 2021).", "The hyperfine field rests on the calculated magnetic order, leaves out its orbital and dipolar parts, and isn't given as a value. At Sb in Pd₂MnSb it was 15% too large (Phys. Rev. C 13, OSTI 7362589).", "The isomer shift is against CaSnO₃ or SnO₂, from the density at the nucleus by a straight line that is fitted to measured shifts. How well it ranks similar crystals hasn't been tested.", "Spin–orbit coupling is left out, which can move the gradients at and beside Sn. In our tests it moved some heavy elements' by next to nothing, and Bi's in Bi₂Se₃ by over half.", "The gradients are those of the magnetic state, whose order, uneven filling of the orbitals or slight distortion can give a site a gradient or an asymmetry that the structure's symmetry forbids.", "The remaining notes are on the crystal's structure and ground state.", "A real form can lie above another if it is made at high pressure or temperature. DFT can also misrank two forms, as r²SCAN puts rutile above anatase, and hcp Co above bcc.", "r²SCAN can give a metal moments that are too large, or that the real one lacks, and can choose the wrong order."], "caution": "The crystal's structure or ground state is in some doubt; see the notes after the results.", "values": {"sites": {"Sn": {"isomer_shift_mm_per_s": 1.47, "quadrupole_splitting_mm_per_s": 0.22, "Vzz_1e21_V_per_m2": -2.5, "asymmetry": 0.51, "Vzz_axis": "along c", "contact_hyperfine_field_T": null}}}, "structure": {"cell": {"a": 5.894, "b": 9.433, "c": 4.455}, "sites": [["V", "4c", 0, 0.128, 0.25], ["V", "8g", 0.2377, 0.9139, 0.25], ["Sn", "4c", 0, 0.6633, 0.25]], "relaxed_in": "r²SCAN", "starting_structure": "a measured one from the Crystallography Open Database"}, "ground_state": {"method": "r²SCAN", "program": "dft", "energy_above_hull_meV_per_atom": 33, "magnetic_order": "antiferromagnetic"}, "notes_on_the_results": {"notes": ["At Sn the calculation gives a contact hyperfine field of zero.", "By Löwdin's projections, Sn's valence shell holds 1.38 s and 3.40 p electrons, of which the p orbital along the axis of Vzz holds 1.19 electrons, and the two across it 1.11 each on average. These counts move charge from anions to cations, so they compare only between sites with like neighbours, and to about 0.03 electron. So small an imbalance says little about the gradient. In a few test crystals an s electron was worth about +3.6 mm/s of shift, and a p electron −0.4.", "The remaining notes are on the crystal's structure and ground state.", "The crystal's relaxation began in space group P6_3/mmc with 8 atoms in the primitive cell, and didn't keep that symmetry.", "The crystal lies 33 meV per atom above another structure of this formula, a measured one (COD 1540204) in space group Pm-3n.", "Against the structure on which the magnetic orders were first compared, the lowest one's relaxation strains the crystal by up to 5.0% and shifts atoms by up to 0.22 Å."]}, "run_times": {"this_property": ["r²SCAN single point with electric field gradients, 2 runs (8 atoms, spin-polarised): 47 s (1,536 k-points) and 90 s (3,120 k-points) on 16 vCPUs (AMD EPYC).", "r²SCAN single point (8 atoms, 756 k-points, spin-polarised): 47 s on 16 vCPUs (AMD EPYC).", "Together these used 49 vCPU-minutes."]}}